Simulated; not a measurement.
{"formula": "CeMn2UO8", "space_group": "I-4", "property": "magnetocrystalline anisotropy and orbital moments", "method": {"name": "r²SCAN with spin–orbit coupling, in the projected form, self-consistently, without the spins' canting", "program": "dft", "known_error": "Our tests hardly cover such a crystal, and so don't give its error. r²SCAN has no unique form for spins that can tilt. On 60 random magnets with small cells, in the DFT code but with older PAW data and coarser k-meshes, the spin–orbit part in its multicollinear form, which we trust less, differed from the projected form's by a median of 21%, and had the other sign for 6."}, "notes": ["The anisotropy field is 2K/M, the magnetic hardness is √(K/μ₀M²), and the bound on the energy product is for a coercivity as large as that field.", "None of the insulators with first-row d³ or high-spin d⁵ ions that we set against measurement had a measured anisotropy over 0.3 meV per magnetic atom. Where the calculated one was larger, PBE and r²SCAN have differed by as much as a factor of two or three.", "The anisotropy is for 0 K, and includes the dipolar energy.", "An element's sites are numbered as they come in the structure.", "The remaining notes are on the crystal's structure and ground state.", "In our tests on oxides, the gap in r²SCAN with a U missed measured ones by 0.5 eV on average, and was about as often too wide as too narrow.", "r²SCAN+U can choose the wrong magnetic order, or give one to a crystal that really has none."], "caution": "Some of these results are doubtful; see the notes after them.", "structure": {"cell": {"a": 5.205, "c": 10.812}, "sites": [["Ce", "2a", 0, 0, 0], ["Mn", "2b", 0, 0, 0.5], ["Mn", "2c", 0, 0.5, 0.25], ["U", "2d", 0, 0.5, 0.75], ["O", "8g", 0.1648, 0.2837, 0.5743], ["O", "8g", 0.1864, 0.7821, 0.1869]], "relaxed_in": "r²SCAN+U (U = 1 eV on Ce, 1.7 eV on Mn and 1 eV on uranium)", "starting_structure": "a calculated one from the Alexandria database"}, "values": {"anisotropy_constant_MJ_per_m3": 1.35, "anisotropy_energy_meV_per_magnetic_atom": 0.62, "easy_axis": "c", "direction_is_clear_of_the_known_error": null, "anisotropy_field_T": 5.3, "magnetic_hardness_parameter": 2.05, "bound_on_the_energy_product_kJ_per_m3": 81, "spin_magnetisation_T": 0.64}, "ground_state": {"method": "r²SCAN+U", "program": "dft", "energy_above_hull_meV_per_atom": 155, "magnetic_order": "ferromagnetic"}, "notes_on_the_results": {"notes": ["These values may be far off, even in sign, since it is an insulator whose Mn has 4 of one spin's d orbitals, and none of the other's, over 80% full.", "The anisotropy is from self-consistent runs with spin–orbit coupling, which is too strong in a 5f shell for second variation. In r²SCAN, without the coupling, the spin moments within atomic spheres are Ce 0.15, Mn1 3.10, Mn2 3.16, U 0.29 μB. This calculation leaves out the U, so its moments and gap differ from the ground state's. Without spin–orbit coupling, and on a rough k-mesh, the gap is about 0.5 eV. With the coupling, the narrowest in the self-consistent runs is 0.40 eV.", "The easy axis comes out as c. Spins at right angles to it, along a, cost 0.62 meV per magnetic atom more, so K = 1.35 MJ/m³.", "None of our tests against measurement had a 5f shell with so small a moment, or none.", "The dipolar part is summed over the spin density of the run without spin–orbit coupling. It leaves out each atom's field on itself, taking an atom to be all the points that lie nearest to it. With touching spheres as the atoms, it would be +0.03 meV per magnetic atom, in place of +0.01.", "In its projected form, r²SCAN sees the spin density only along the direction that is being tested, so a tilt of the spins away from that direction has no exchange field. Symmetry lets the spins cant when they lie along some of these directions. The projected form leaves out the energy of that canting, which can exceed the whole anisotropy, and reverse its sign.", "The finest k-mesh has 432 points, with a smearing of 0.05 eV. The directions are compared by their free energies at that smearing. The PAW data and the cutoff, of 594 eV, are the defaults of the DFT code."]}, "run_times": {"this_property": ["r²SCAN single point (12 atoms, 5×5×5 k-mesh, spin-polarised): 12 s on 8 vCPUs (Intel Xeon).", "NumPy and SciPy, dipolar sum over the spin density: 4 s on 8 vCPUs (Intel Xeon).", "r²SCAN+SOC single point, 6 runs (12 atoms, non-collinear): from 38 s (5×5×5 k-mesh) to 4.7 min (432 k-points) on 8 vCPUs (Intel Xeon), summing to 13 min.", "Together these used 1.8 vCPU-hours."]}}